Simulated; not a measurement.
{"film": "amorphous GeSe₂", "guest": "Ca", "method": "Plane-wave PAW DFT in our DFT code, at Γ, in fixed periodic cells with one added atom of the guest. Many starts were proposed by a learned potential, and r²SCAN found every structure here, with a cutoff of 330 eV, coarse grids and a held total spin. Energies are single points at those structures, with a free spin and the program's search for lower electronic states, in r²SCAN, r²SCAN+rVV10 and PBEsol at 570 eV, and in HSE06 and DD-PBE0 at 510 eV. (The cutoffs are smooth, and the program's warnings quote their upper ends, 10% higher.) Another method may prefer another site, spin or path than r²SCAN's. DD-PBE0 is PBE0 with 1/ε∞ of exact exchange, here 0.18. A full shell with a wide gap was tested for a magnetic state only in r²SCAN. There is no spin–orbit coupling, and no thermal or zero-point term. A cell's highest filled and lowest empty Kohn–Sham levels are given where they lie at the guest, shifted for its images, which can put them outside the gap.", "cells": "The film is modelled by 6 periodic cells, with no surface, which were chosen from 10 for a low energy and a wide gap. First a learned NEP potential quenched them from the melt at a median rate of about 0.5 K/ps under 0.3 GPa, and the learned PET-MAD-S 1.6 annealed those. r²SCAN, in an earlier build of our DFT code, then aged each by keeping whichever of over 100 local disturbances lowered it, and r²SCAN+rVV10 relaxed it to zero stress. This record uses 3 of them. ", "check_against_measurements": "We found no measured energy of solution or charge level to check these against. In As₂Se₃, cells with Cu, Ag or Au are stablest at −1 at mid-gap, while tracers of all three drift as about +1 in the real glass. In HSE06, +1 lies under 0.1 eV higher (4% of the gap or less). The guest's Bader charge is nearly the same at both, so the glass holds the two further electrons. Ten ions' bonds in silica, two silicate glasses and As₂Se₃ were a mean of 3.7% from those in X-ray absorption, and mostly too long, which missed our mark of 3%. The measured ions have compensating charges nearby, which these lack, and six are in a glass of another composition.", "known_errors": "Cells scatter by a median 0.14 eV, and in 10 trials another seed's first search moved the stablest energy by a mean of 0.15 eV (each about 6% of a typical one), and at worst by 0.65 eV. In cells four times as large, 9 energies at charge +1 moved by a mean of 0.02 eV (about 1%), 16 at +2 by 0.10 eV (2%), and 10 at higher charges by 0.25 eV (5%), and at worst by 0.53 eV. About a tenth of charged sites have a potential that is centred away from the guest, and can be further off. VASP's r²SCAN, at the same structures, differed from 21 energies of solution by a mean of 0.04 eV (1.5%). A search twice as hard found a site over 0.1 eV lower for 16 of 81 charges, and ended that much higher for 3. Real films have rarer and deeper sites, and other defects, than a few small cells do, and their density may differ.", "film_alone": {"atoms_in_a_cell": {"Ge": 34, "Se": 68}, "density_g_per_cm3": 4.15, "r²SCAN_permittivity_at_Γ_as_a_median_of_three_cells": {"static": 7.86, "optical": 5.7}, "flaws_summed_over_these_cells": {"Ge with 2 bonds": 5, "Ge with 3 bonds": 3, "Se with 3 bonds": 4, "Se with 1 bonds": 1}}, "definitions": "An energy of solution is that of moving one atom from its own crystal (fcc Ca, relaxed in each semilocal method on a dense mesh), or from the vacuum, to the lowest site found in a cell. Any electrons go to or from the middle of that method's gap. A real contact sets another Fermi level, and each eV higher adds the charge × 1 eV, so a negative energy needn't mean that the metal dissolves. A charge is the whole cell's, and needn't be the guest's oxidation state. Its images are corrected by Kumagai and Oba's scheme. Charges from 0 to +2 were tried. A learned potential relaxed over 100 starts in a cell, in its voids and its bonds, and at each charge r²SCAN relaxed the lowest few and some others. The guest replaces no atom, so a slow reaction with the film could end lower. A charge has values only if r²SCAN leaves no loose electron, hole or spin in the film in at least half of the cells, though the film's own bonds may take up or give a pair of electrons. A level under 0 or over the gap lies in a band. Two of the film's atoms count as bonded up to 0.33 Å over their covalent radii's sum, unless both are Si, Ge, B or P and they share two or more N, O or C neighbours. A bond is listed as broken or made only if their distance also changes by over 0.5 Å, and a metal's contacts with metals, Si or Ge aren't listed.", "stablest_charge_at_mid-gap": {"r²SCAN": "0", "r²SCAN+rVV10": "0", "PBEsol": "0", "HSE06": "0", "DD-PBE0": "0"}, "its_mean_energy_of_solution_eV": {"from_its_crystal": {"r²SCAN": -4.05, "r²SCAN+rVV10": -4.2, "PBEsol": -3.96}, "from_the_free_atom": {"r²SCAN": -6.16, "r²SCAN+rVV10": -6.44, "PBEsol": -6.06, "HSE06": -5.68, "DD-PBE0": -5.64}}, "methods_agree_on": {"the_stablest_charge": true, "the_sign_from_its_crystal": true, "the_sign_from_the_free_atom": true}, "by_charge": {"0": {"mean_from_its_crystal_eV": {"r²SCAN": -4.05, "r²SCAN+rVV10": -4.2, "PBEsol": -3.96}, "mean_from_the_free_atom_eV": {"r²SCAN": -6.16, "r²SCAN+rVV10": -6.44, "PBEsol": -6.06, "HSE06": -5.68, "DD-PBE0": -5.64}, "r²SCAN_lowest_sites": {"cell 1": {"from_its_crystal_eV": -4.36, "film's_bonds_changed": {"broken": {"Ge–Se": 2, "Se–Se": 1}, "made": {"Ge–Se": 1, "Se–Se": 1}}, "neighbours_Å": "Se 2.88, Se 2.88, Se 2.90, Se 3.04, Se 3.05, Se 3.13", "guest's_Bader_charge_e": 1.51, "cell's_moment_μB": 0, "atoms_within_3.6_Å_of_the_guest_xyz": "Se 2.48 -0.05 -1.47; Se 0.56 -2.80 0.38; Se 1.24 2.02 1.67; Se -0.57 -1.63 -2.51; Se -2.35 0.20 1.94; Se -2.19 1.84 -1.26; Ge 1.75 -2.50 -1.91"}, "cell 2": {"from_its_crystal_eV": -3.77, "film's_bonds_changed": {"broken": {"Ge–Se": 1}}, "neighbours_Å": "Se 2.92, Se 2.95, Se 2.96, Se 2.98, Se 3.01, Se 3.06, Se 3.23, Ge 3.32, Ge 3.54", "guest's_Bader_charge_e": 1.5, "cell's_moment_μB": 0, "atoms_within_3.6_Å_of_the_guest_xyz": "Se 0.77 -2.81 -0.18; Se -1.44 -0.99 2.38; Se 2.08 -0.02 2.10; Se -0.06 2.81 0.97; Se 2.38 0.17 -1.83; Se -2.98 0.72 0.01; Se -0.57 1.94 -2.53; Ge -1.80 2.70 -0.67; Ge 1.71 2.66 -1.61"}, "cell 3": {"from_its_crystal_eV": -4.04, "film's_bonds_changed": {"broken": {"Se–Se": 1}}, "neighbours_Å": "Se 2.82, Se 2.86, Se 2.87, Se 2.99, Se 3.12, Se 3.37", "guest's_Bader_charge_e": 1.49, "cell's_moment_μB": 0, "highest_filled_level": {"share_on_the_guest": 0.01}, "atoms_within_3.6_Å_of_the_guest_xyz": "Se -1.10 0.05 2.60; Se 2.24 1.46 -1.04; Se -2.38 -1.08 -1.18; Se 1.36 -2.46 -1.03; Se -1.43 2.76 -0.25; Se 2.13 -0.40 2.58; Ge -0.92 -2.68 -1.84; Ge -1.65 2.18 2.10; Ge 3.35 0.77 0.79"}}}, "+2": {"mean_from_its_crystal_eV": {"r²SCAN": -2.81, "r²SCAN+rVV10": -2.96, "PBEsol": -2.77}, "mean_from_the_free_atom_eV": {"r²SCAN": -4.91, "r²SCAN+rVV10": -5.2, "PBEsol": -4.87, "HSE06": -4.47, "DD-PBE0": -4.44}, "r²SCAN_lowest_sites": {"cell 1": {"from_its_crystal_eV": -2.9, "charge_correction_in_that_eV": 0.68, "film's_bonds_changed": "none", "neighbours_Å": "Se 2.91, Se 2.92, Se 2.96, Se 3.03, Se 3.06, Se 3.12", "guest's_Bader_charge_e": 1.53, "cell's_moment_μB": 0, "atoms_within_3.6_Å_of_the_guest_xyz": "Se 1.29 1.75 1.94; Se 2.59 -0.38 -1.28; Se 0.56 -2.86 0.48; Se -0.51 -1.67 -2.48; Se -2.26 1.78 -1.05; Se -2.31 -0.03 2.09"}, "cell 2": {"from_its_crystal_eV": -2.64, "charge_correction_in_that_eV": 0.71, "film's_bonds_changed": "none", "neighbours_Å": "Se 2.86, Se 2.95, Se 3.00, Se 3.11, Se 3.15, Se 3.19, Se 3.27, Ge 3.54", "guest's_Bader_charge_e": 1.52, "cell's_moment_μB": 0, "atoms_within_3.6_Å_of_the_guest_xyz": "Se -1.02 0.91 2.51; Se 0.00 2.00 -2.16; Se 1.97 -1.90 1.23; Se 2.40 1.68 1.04; Se 0.10 -1.87 -2.53; Se -3.04 -0.07 -0.97; Se -1.44 -2.91 0.35; Ge -2.18 -2.17 -1.75"}, "cell 3": {"from_its_crystal_eV": -2.88, "charge_correction_in_that_eV": 0.76, "film's_bonds_changed": {"broken": {"Ge–Se": 1}, "made": {"Ge–Se": 1}}, "neighbours_Å": "Se 2.90, Se 2.96, Se 3.01, Se 3.04, Se 3.07", "guest's_Bader_charge_e": 1.54, "cell's_moment_μB": 0, "highest_filled_level": {"share_on_the_guest": 0.01}, "atoms_within_3.6_Å_of_the_guest_xyz": "Se -2.17 1.44 -1.27; Se 0.65 -0.46 -2.85; Se 0.90 -0.05 2.88; Se -1.29 -2.74 -0.27; Se 2.91 0.91 -0.30; Ge -0.57 1.66 -2.88; Ge -0.85 -2.30 -2.60"}}}}, "charges_with_no_value": {"+1": "In r²SCAN a hole lies in the film, or in a new bond between its anions, in most or all of the cells."}, "doubts": ["Some of these results are doubtful; see the notes after them."], "notes_on_the_results": {"doubts": ["No lower charge than the stablest was tried.", "At charge 0 in cell 1, the guest binds to or undoes a flaw of the cell's own (Ge with 2 bonds, Se with 3 bonds), which may hold some of the charge, and may be rarer in a real film.", "At charge 0 in cell 2, the guest binds to or undoes a flaw of the cell's own (Ge with 3 bonds, Se with 3 bonds), which may hold some of the charge, and may be rarer in a real film.", "At charge 0 in cell 3, the guest binds to or undoes a flaw of the cell's own (Se with 1 bonds), which may hold some of the charge, and may be rarer in a real film.", "At charge +2 in cell 1, the guest binds to or undoes a flaw of the cell's own (Ge with 2 bonds, Se with 3 bonds), which may hold some of the charge, and may be rarer in a real film.", "At charge +2 in cell 1, the film ends 0.15 eV lower in r²SCAN once the guest is taken out again, and that gain isn't counted.", "At charge +2 in cell 3, the guest binds to or undoes a flaw of the cell's own (Se with 1 bonds), which may hold some of the charge, and may be rarer in a real film."]}, "run_times": ["the guest's starting places, by geometry alone, 3 runs: 8 to 9 s each on 4 vCPUs (AMD EPYC 9755).", "relaxations with a learned potential, and not DFT, 18 runs (103 atoms): 2 to 23 s each on one shared H100.", "relaxations at each charge, in r²SCAN at the searches' cutoff, in our DFT code, 3 runs (103 atoms): 62 to 94 s each on one H100.", "single points in r²SCAN, then r²SCAN+rVV10, then PBEsol, with the search for lower states, in our DFT code, 9 runs (102 to 103 atoms): 239 to 564 s each on 8 vCPUs (AMD EPYC, AMD EPYC 9755).", "single points in HSE06, then DD-PBE0, with the search for lower states, in our DFT code, 3 runs (102 atoms): 45 to 49 s each on one H200.", "relaxations at each charge, in r²SCAN at the searches' cutoff, in our DFT code (103 atoms): 151 s on 4 vCPUs (AMD EPYC 9755).", "single points in HSE06, then DD-PBE0, with the search for lower states, in our DFT code, 6 runs (103 atoms): 29 to 75 s each on one H100.", "relaxations of the film with the guest taken out, in r²SCAN at the searches' cutoff, in our DFT code, 3 runs (102 atoms): 507 to 548 s each on 4 vCPUs (AMD EPYC 9755).", "single points in r²SCAN, with the search for lower states, in our DFT code, 2 runs (102 atoms): 156 to 536 s each on 8 vCPUs (AMD EPYC 9755).", "the free atom in r²SCAN, in our DFT code (1 atoms): 54 s on 8 vCPUs (AMD EPYC).", "the free atom in r²SCAN+rVV10, in our DFT code (1 atoms): 56 s on 8 vCPUs (AMD EPYC).", "the free atom in PBEsol, in our DFT code (1 atoms): 7 s on 8 vCPUs (AMD EPYC).", "the free atom in HSE06, in our DFT code (1 atoms): 33 s on 8 vCPUs (AMD EPYC).", "the free atom in DD-PBE0, in our DFT code (1 atoms): 62 s on 8 vCPUs (Intel Xeon).", "the guest's own crystal, relaxed in r²SCAN, in our DFT code (1 atoms): 35 s on 8 vCPUs (AMD EPYC).", "the guest's own crystal, relaxed in r²SCAN+rVV10, in our DFT code (1 atoms): 47 s on 8 vCPUs (AMD EPYC).", "the guest's own crystal, relaxed in PBEsol, in our DFT code (1 atoms): 14 s on 8 vCPUs (AMD EPYC)."]}